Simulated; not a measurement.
{"formula": "HfCo2Ga5", "space_group": "I4/mmm", "property": "Bader charges", "method": {"name": "r²SCAN, with Bader's analysis of the density", "program": "our DFT code", "known_error": "In our tests on over 100 crystals, our DFT code's and VASP's mean charges of an element differed by 0.01 e in the median, and by about 0.3 e at most, in perchlorates, where our DFT code's match a calculation with all the electrons."}, "notes": ["Sites are numbered by element in the order of the structure's list, and are given only where an element's atoms differ by 0.05 e or more.", "A Bader charge is not an oxidation state: in a salt it's usually smaller, and in an alloy it also counts how the atoms share the space.", "Our own script averages the atoms' charges, and gives any maximum of the density on a bond between two like atoms of a non-metal or metalloid to those atoms.", "Electrons between the atoms, as in an electride, count as an atom's unless the density has a maximum there.", "The values leave out spin–orbit coupling.", "The remaining notes are on the crystal's structure and ground state.", "r²SCAN puts the magnetic metals Cr, Fe and Co too low in energy beside many of their compounds, so one that has been made can seem unstable, most of all where that element is among its competing phases."], "caution": "The crystal's structure or ground state is in some doubt; see the notes after the results.", "values": {"mean_charges_e": {"Hf": 1.34, "Co": -0.37, "Ga": -0.12}, "charges_of_unlike_sites_e": {"Ga1": -0.56, "Ga2": -0.01}, "mean_basin_volumes_Å3": {"Hf": 14.7, "Co": 12.2, "Ga": 14.9}}, "structure": {"cell": {"a": 3.931, "c": 14.72}, "sites": [["Hf", "2a", 0, 0, 0], ["Co", "4e", 0, 0, 0.2378], ["Ga", "2b", 0, 0, 0.5], ["Ga", "8g", 0, 0.5, 0.1483]], "relaxed_in": "r²SCAN", "starting_structure": "a calculated one from the Alexandria database"}, "ground_state": {"method": "r²SCAN", "program": "our DFT code", "energy_above_hull_meV_per_atom": 38, "magnetic_order": "ferromagnetic"}, "notes_on_the_results": {"notes": ["The remaining notes are on the crystal's structure and ground state.", "DFT often gives a metal weak moments that the real one lacks, so this one's may not be real."]}, "run_times": {"this_property": ["Our DFT code, r²SCAN single point with Bader charges (8 atoms, 1,152 k-points, spin-polarised): 19 s on 16 vCPUs (AMD EPYC)."]}}